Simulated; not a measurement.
{"material": "A free film of monoclinic (P2₁/c) HfO2 with (101) faces, 5 layers of cations thick, at its crystal's own lattice, bare", "series": ["A free film of monoclinic (P2₁/c) HfO2 with (101) faces, at its crystal's own lattice, bare. What changes is the thickness.", "A free film of HfO2 with faces that come from the fluorite cube's {110}, 5 layers of cations thick, at its crystal's own lattice, bare. What changes is the phase and its face.", "A free film of a compound in the phase monoclinic (P2₁/c) with (101) faces, 5 layers of cations thick, at its crystal's own lattice, bare. What changes is the compound."], "method": "Plane-wave PAW DFT in VASP 6.6.1, with static nuclei and a 600 eV cutoff, on a neutral periodic film of Hf10O20 with 14 Å of vacuum and a dipole correction. It was cut from the crystal's r²SCAN+rVV10 structure (indexed on a cell of 5.087, 5.183 and 5.249 Å at 90.0°, 99.3° and 90.0°), with a face of 5.183 × 7.878 Å at 90.0°. Energies are on a 2×1 k-mesh that is shifted off Γ. Levels are on a 2×2 one with Γ, which can miss a band's edge, and so are HSE06's energies, as differences from r²SCAN+rVV10's. One-shot HSE06 is HSE06's energy and levels on r²SCAN+rVV10's orbitals, without self-consistency. There is no vibrational energy, substrate or electrode. The learned potential PET-MAD, with an electrostatic term of ours, relaxed 1031 arrangements of a face on 4 cuts of the crystal, with the inside held, and then 60 whole films. It also relaxed 5 starts made from the forms that like films take at another thickness or strain, in a smaller cell or in a like compound. With steps from PET-MAD, r²SCAN+rVV10 relaxed 1 structure. No larger cell was searched, and no other phase unless this film or a like one fell into it. Every atom was free, with no symmetry. The other functionals' values are single points on that structure and on its crystal's. By our own marks, a film keeps its phase if at most a twentieth of its middle layers' bonds break, as few are new, and as vectors they lie within 0.42 Å of the crystal's on average. A bond that moves by over 1.2 Å counts as broken.", "known_errors": ["r²SCAN+rVV10's bare surface energies, as means over Wulff shapes, against 17 measured on oxides, nearly all by calorimetry on powders: 28% off on average (our mark is 25%), and 7 are too large in size; the changes between them are 79% off (mark 50%), and 37 of 49 go the right way. This missed our marks. The measurements disagree too: monoclinic ZrO2 has 3.45 J/m² by its heat of solution (Radha et al., 2009), and 1.93 by that of adsorbing water (Drazin and Castro, 2015).", "r²SCAN+rVV10's shifts of the outer atoms, against 18 from diffraction on TiO2, Al2O3, MgO and ZnO: 64% off on average (our mark is 40%), and 12 are too large in size; 16 of 18 have the right sign. This missed our marks.", "The crystals' ionisation energies in HSE06, one-shot or self-consistent, against 9 from photoemission on oxides and GaN: 7% off on average (our mark is 10%), and 3 are too large in size; the changes between them are 71% off (mark 50%), and 24 of 27 go the right way. This missed our marks.", "A search with twice the effort, from another seed, found a lower form, by over 0.02 J/m², in 0 of 40 bare films that keep their phase. The largest gain was 0.00 J/m², or 0% of their mean surface energy.", "The records give the forms so found, but a film with no such start may have missed as much.", "In PBEsol, Quantum ESPRESSO's energies for each area differ from VASP's by 1.1% on average, in 82 of our bare films.", "On average over the 348 of our bare HfO2 films that had both, one-shot HSE06 differs from self-consistent HSE06 by 0.3% in the energy for each area, +0.05 eV (+0.6%) in the ionisation energy and +0.13 eV (+2.5%) in the gap.", "Another code, our DFT code, with its own PAW files, puts the polar, antipolar and tetragonal crystals' r²SCAN+rVV10 energies over the monoclinic's within 2.1 meV per cation of VASP's, and within 3.5%."], "thickness_at_the_crystal's_density_nm": 0.84, "r²SCAN+rVV10_phase": "Of the 42 bonds that its middle has as cut, it has broken 2, and it has made 0 new. As vectors they lie 0.37 Å from the crystal's. The coordination there is 6.6. So it keeps its phase.", "energies": {"about": "The film's energy over that of its crystal, for the area of its two faces, so it's their mean.", "surface_energy_J_per_m2": {"r²SCAN+rVV10": 2.097, "r²SCAN": 1.839, "PBEsol": 1.746, "LDA": 2.025, "one-shot HSE06": 1.669, "HSE06": 1.664, "spread_as_percent_of_the_main_value": 21}, "the_compound's_usual_phase": "monoclinic (P2₁/c)", "the_film's_energy_over_that_phase's_crystal_meV_per_cation": {"r²SCAN+rVV10": 1068.9, "r²SCAN": 937.3, "PBEsol": 890.0, "LDA": 1032.2, "one-shot HSE06": 850.5, "HSE06": 847.9}}, "r²SCAN+rVV10_stress": {"about": "The film's stress beyond its crystal's, as the mean of its two faces. It's positive where a face would shrink, and x is along the cell's first axis.", "surface_stress_N_per_m": {"xx": 1.9, "yy": 0.96, "xy": 0.78}}, "levels_eV": {"the_top's_vacuum_over_the_bottom's": {"r²SCAN+rVV10": 0.72, "r²SCAN": 0.73, "PBEsol": 0.68, "LDA": 0.67, "HSE06": 0.76}, "about_the_edges": "Against the vacuum beside each face. The film's own edges are its last filled and first empty levels, wherever in the film they lie. The crystal's edges are those of the bulk, placed by the mean potential at the middle layers' cations, so they leave out surface states and confinement.", "the_film's_own_edges": {"r²SCAN+rVV10": {"top": {"ionisation_energy": 7.3, "electron_affinity": 2.6}, "bottom": {"ionisation_energy": 6.58, "electron_affinity": 1.88}, "gap": 4.7}, "one-shot HSE06": {"top": {"ionisation_energy": 8.08, "electron_affinity": 2.32}, "bottom": {"ionisation_energy": 7.36, "electron_affinity": 1.6}, "gap": 5.76}, "HSE06": {"top": {"ionisation_energy": 8.04, "electron_affinity": 2.41}, "bottom": {"ionisation_energy": 7.29, "electron_affinity": 1.66}, "gap": 5.63}}, "the_crystal's_edges": {"r²SCAN+rVV10": {"top": {"ionisation_energy": 7.41, "electron_affinity": 2.85}, "bottom": {"ionisation_energy": 6.68, "electron_affinity": 2.13}, "gap": 4.55}, "one-shot HSE06": {"top": {"ionisation_energy": 8.14, "electron_affinity": 2.39}, "bottom": {"ionisation_energy": 7.42, "electron_affinity": 1.66}, "gap": 5.76}, "HSE06": {"top": {"ionisation_energy": 8.12, "electron_affinity": 2.47}, "bottom": {"ionisation_energy": 7.37, "electron_affinity": 1.71}, "gap": 5.66}}}, "r²SCAN+rVV10_structure": {"about": "Coordinations are Hoppe's effective ones, with their weighted bond lengths. An anion's charge is Bader's, with its hydrogens'. A face's anions are those down to 1.2 Å under its outer layer of cations.", "space_group_within_0.05_A": "P1", "its_cut_leaves_two_like_faces": true, "the_crystal": {"coordination": 6.8, "bond_A": 2.125, "bader_charge_e": 2.65, "anions": ["4 O on 3 cations at 2.08 Å, -1.30 e", "4 O on 4 cations at 2.19 Å, -1.35 e"]}, "layers_of_cations_from_the_top": {"coordination": [4.8, 5.3, 6.6, 5.8, 4.8], "bond_A": [2.028, 2.07, 2.135, 2.099, 2.023], "bader_charge_e": [2.56, 2.63, 2.65, 2.64, 2.55]}, "spacings_between_them_A": [1.34, 1.861, 2.051, 1.13], "their_changes_from_the_crystal's_percent": [-19.9, 11.3, 22.7, -32.4], "each_face's_anions_and_any_foreign_ones_inside": {"top": ["3 O on 2 cations at 1.98 Å, -1.26 e", "1 O on 3 cations at 2.09 Å, -1.30 e", "1 O on 4 cations at 2.19 Å, -1.37 e"], "bottom": ["2 O on 2 cations at 1.98 Å, -1.26 e", "2 O on 3 cations at 2.11 Å, -1.31 e", "1 O on 4 cations at 2.17 Å, -1.35 e"]}, "cell_A": [[5.183, 0.0, 0.0], [0.0, 7.878, 0.0], [0.0, 0.0, 21.9]], "fractional_positions": {"O": "0.1417 0.8338 0.6806; 0.6938 0.4672 0.6706; 0.2597 0.2334 0.6549; 0.6988 0.8593 0.6316; 0.2362 0.5857 0.5885; 0.7708 0.1857 0.5831; 0.1708 0.9747 0.5628; 0.7464 0.5898 0.5584; 0.2335 0.3085 0.5230; 0.6921 0.9261 0.5014; 0.3162 0.7153 0.4787; 0.7693 0.3368 0.4681; 0.8194 0.6551 0.4312; 0.2512 0.0522 0.4302; 0.2228 0.4566 0.4064; 0.7605 0.0754 0.4010; 0.2763 0.7892 0.3509; 0.7368 0.4136 0.3332; 0.7905 0.8174 0.3305; 0.3053 0.1821 0.3194", "Hf": "0.9206 0.6488 0.6432; 0.0157 0.0444 0.6414; 0.4929 0.3592 0.6014; 0.4642 0.8015 0.5608; 0.0491 0.5239 0.4968; 0.9531 0.1243 0.4954; 0.5545 0.8425 0.4157; 0.5095 0.2904 0.3892; 0.9786 0.5989 0.3528; 0.0720 0.0074 0.3488"}}, "run_times": ["a crystal's r²SCAN+rVV10 relaxation in VASP, with steps from PET-MAD, 3 runs (12 to 24 atoms): 415 to 482 s each on 16 vCPUs (AMD EPYC).", "a search of the faces with the learned potential PET-MAD, 4 runs (30 atoms): 212 to 354 s each on 16 vCPUs (AMD EPYC, Intel Xeon).", "a film's r²SCAN+rVV10 relaxation in VASP, with steps from PET-MAD (30 atoms): 333 s on 16 vCPUs (Intel Xeon).", "relaxations with the learned potential PET-MAD, 3 runs (30 atoms): 46 to 60 s each on 8 vCPUs (AMD EPYC).", "a film's single points in VASP, in r²SCAN+rVV10, r²SCAN, PBEsol and the LDA, with Bader's charges by critic2 (30 atoms): 307 s on 16 vCPUs (AMD EPYC).", "a film's one-shot HSE06 single point in VASP, after one in r²SCAN+rVV10 (30 atoms): 376 s on 16 vCPUs (AMD EPYC).", "a film's HSE06 single point in VASP, after one in r²SCAN+rVV10 (30 atoms): 999 s on 32 vCPUs (Intel Xeon).", "a crystal's single points in VASP, in r²SCAN+rVV10, r²SCAN, PBEsol and the LDA, with Bader's charges by critic2 (12 atoms): 256 s on 8 vCPUs (AMD EPYC).", "a crystal's one-shot HSE06 single point in VASP, after one in r²SCAN+rVV10, 2 runs (12 atoms): 135 to 252 s each on 8 vCPUs (AMD EPYC).", "a crystal's HSE06 single point in VASP, after one in r²SCAN+rVV10, 2 runs (12 atoms): 583 to 973 s each on 32 vCPUs (AMD EPYC).", "a crystal's single points in VASP, in r²SCAN+rVV10, r²SCAN, PBEsol and the LDA, with Bader's charges by critic2 (12 atoms): 176 s on 16 vCPUs (AMD EPYC).", "a crystal's r²SCAN+rVV10 relaxation in VASP, with steps from PET-MAD, 6 runs (12 atoms): 264 to 519 s each on 8 vCPUs (AMD EPYC)."]}